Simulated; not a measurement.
{"formula": "RbLiMnTe2", "space_group": "I-4m2", "property": "altermagnetism and spin splitting", "method": {"name": "r²SCAN+rVV10", "program": "dft", "known_error": "Its classing of a given order agreed with a second analysis for all 137 antiferromagnets in our tests, so it is as sure as the calculated order and structure."}, "notes": ["In the calculated order, spins are opposed in all of the Mn–Mn pairs at 4.48 Å and in none at 6.34 Å. The real crystal's pattern can be another.", "The values leave out spin–orbit coupling.", "The remaining notes are on the crystal's structure and ground state.", "Without a U, the gap in r²SCAN+rVV10 of a compound with moments on an open d shell can be several times too narrow.", "r²SCAN+rVV10 can choose the wrong magnetic order, or give one to a crystal that really has none."], "values": {"is_altermagnet": false, "largest_spin_moment_within_a_sphere_μB": 4.31}, "structure": {"cell": {"a": 4.481, "c": 14.982}, "sites": [["Rb", "2a", 0, 0, 0], ["Li", "2c", 0, 0.5, 0.25], ["Mn", "2d", 0, 0.5, 0.75], ["Te", "4e", 0, 0, 0.3563]], "relaxed_in": "r²SCAN+rVV10", "starting_structure": "a calculated one, made by putting other elements into a structure from the Materials Project or the Crystallography Open Database and relaxing it with the learned potential PET-OMat"}, "ground_state": {"method": "r²SCAN+rVV10", "program": "dft", "energy_above_hull_meV_per_atom": 0, "magnetic_order": "antiferromagnetic"}, "notes_on_the_results": {"notes": ["It isn't an altermagnet, since a translation takes one spin's atoms to the other's, which makes the two spins' bands the same at every k-point. None of the orders that were searched is one."]}}